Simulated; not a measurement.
{"formula": "Zr3Ag2Zn", "space_group": "P4/mmm", "property": "magnetic ground state among collinear orders", "method": {"name": "r²SCAN", "program": "dft", "known_error": "On metals with no moment on V to Ni or in an f shell in our tests, it told rightly whether a magnet has a net moment or is an antiferromagnet in 4 of 7, gave moments to 7 of 18 that have no magnetic order, and made weak magnets' moments several times too large. Its competing phases and elements may have used any of our builds. Put on one zero, their energies agreed within 0.13 meV per atom in nine of ten, but about one magnetic run in fifty ended in another state."}, "notes": ["The moments are spins alone, and a site's is that within a sphere whose radius is about 0.4 of its atom's shortest bond.", "A label such as Zr1 counts that element's sites, in the structure's order.", "The polarisation is averaged over about 0.1 eV.", "r²SCAN can give a metal moments that are too large, or that the real one lacks, and can choose the wrong order."], "caution": "Some of these results are doubtful; see the notes after them.", "values": {"magnetic_order": "ferromagnetic", "kind_of_order_is_decided_in_this_method": false, "net_moment_μB_per_formula_unit": 1.11, "magnetisation_T": 0.11, "site_moments_μB": {"Zr1": 0.6, "Ag": 0.05}, "spin_polarisation_at_fermi_level_percent": 0, "list_of_orders": [{"order": "spins opposed in none of the Zr1–Zr1 pairs at 3.35 Å and all at 10.47 Å", "energy_meV_per_magnetic_atom": -0.5}, {"order": "parallel spins", "energy_meV_per_magnetic_atom": 0}, {"order": "spins opposed in none of the Zr1–Zr1 pairs at 3.35 Å and half at 10.47 Å", "energy_meV_per_magnetic_atom": 1.2}, {"order": "spins opposed in 1/4 of the Zr1–Zr1 pairs at 3.35 Å and none at 10.47 Å", "energy_meV_per_magnetic_atom": 32}]}, "structure": {"cell": {"a": 3.351, "c": 10.469}, "sites": [["Zr", "1a", 0, 0, 0], ["Zr", "2g", 0, 0, 0.3433], ["Ag", "2h", 0.5, 0.5, 0.176], ["Zn", "1d", 0.5, 0.5, 0.5]], "relaxed_in": "r²SCAN", "starting_structure": "a calculated one from the Alexandria database"}, "ground_state": {"method": "r²SCAN", "program": "dft", "energy_above_hull_meV_per_atom": 104}, "notes_on_the_results": {"notes": ["By their coarse meshes of k-points, the list's energies can be several meV off.", "The magnetic order is undecided, since the lowest states are too close to rank with confidence. One of them has opposed spins and no net moment, and the values are for another.", "This is the lowest state found from nine collinear starts. The list's distances and energies, per magnetic atom, are from rougher runs with fewer k-points, on the structure relaxed from parallel spins. With the full k-points, and relaxed only where that promised a gain, the best other state lies 1.0 meV per magnetic atom higher. The list leaves out further states, from +62 up. The atoms that count as magnetic here are 1/3 of the Zr."]}}